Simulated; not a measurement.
{"material": "P-3m1 PtSe₂(0001) on I4₁/amd NbBO₄(100)", "family": "metals on semiconductors and insulators", "design": {"substrate": "NbBO4", "film": "PtSe2", "fit": 1}, "method": "One abrupt interface between two stoichiometric slabs in vacuum, at 0 K, with the film strained to the substrate. Indices are on the axes of each space group's standard setting. Each crystal was relaxed beforehand in r²SCAN+rVV10 in VASP. The learned potential PET-MAD ranked its faces and endings, and with D3 chose the arrangement, and but for magnetic metals and some other magnets set the film's thinning and inner displacements and each slab's far face, which DFT holds as they are. r²SCAN+rVV10 in our DFT code (PAW, 480 eV, dipole correction) relaxed up to 6 Å on each side of the interface, and the same atoms of each slab alone, for up to three pairs of endings. The values are those of the pair with the highest work of separation less the cost of its two cuts, which is the potential's less what the bare slabs gain in DFT. Band edges are those of the unstrained bulk crystals in HSE06, plus any spin–orbit shift from r²SCAN in VASP, lined up by the atoms' potentials in each slab's middle, and followed to the interface along any field there.", "check_against_measurements": {"summary": "The barriers were compared with published measurements on 249 pairs, whatever face was measured and with a pair's two barriers related by its measured gap, and were 0.45 eV off for electrons and 0.53 for holes (root mean square), with the largest misses on wide gaps. Their differences between two substrates under one metal beat predicting none, though for electrons only narrowly without the gaps of over 5 eV, but those between two metals on one substrate didn't: they were 0.44 eV off against 0.38, though 70% of those measured at 0.2 eV or more had the right sign. The works were compared with those of 62 pairs, mostly from liquid drops on ceramics or glass and then raised by 28% (the median by which the solid metals' calculated surface energies exceed their liquids' measured surface tensions), and were 0.76 J/m² too high on average, most of all on nitrides, SiC and diamond, and their differences were worse than predicting none (1.04 against 0.54 J/m²). The dipole is unchecked. Where two metals' barriers were calculated to differ by 0.65 eV or more, the measured difference was typically a third of that, so a ranking of metals is the calculation's, and may not hold in real contacts. The 25 electron barriers that were calculated at 0.6 eV or less, with 1.5 eV or more for holes, were 0.5 eV too low on average. About a fifth of the library was added after this comparison: most of its magnets, ordered alloys and semimetals, every crystal of over 24 atoms, and those with Pr, Nd or a noble gas. Eleven electron barriers with those metals, seven of them Cr's, were then 0.77 eV off, or 0.43 without Cr on BN, which was 2.2 eV too low. Three more were stopped unfinished.", "properties": {"electron barrier": {"bar": "missed, with an error in a change of substrate of 0.63 eV, against a bar of 0.40 and 1.31 for predicting no change", "least_change_taken_as_resolved": "0.65 eV"}, "hole barrier": {"bar": "missed, with an error in a change of substrate of 0.80 eV, against a bar of 0.40 and 1.71 for predicting no change", "least_change_taken_as_resolved": "0.8 eV"}}, "failed": {"a barrier's change between two metals on one substrate": "an error of 0.44 eV, against a bar of 0.40 and 0.38 for predicting no change", "work of separation": "an error in a change of 1.04 J/m², against a bar of 0.45 and 0.54 for predicting no change"}}, "known_limit": "Against measurements of liquid metals on crystals with a gap, this method's works of separation did worse than predicting no change. They are those of ideal, clean faces, and can be many times the measured ones, above all on diamond, SiC and nitrides.", "warnings": ["Nothing tests whether the two crystals would react, or whether this interface could be grown. Other faces, endings or oxygen contents can give very different values."], "caution": "Some of these results are doubtful; see the notes after them.", "substrate": {"formula": "NbBO4", "space_group": "I4_1/amd", "lattice_lengths_A": [6.216, 6.216, 5.482], "face": "(100)", "cells_in_the_ending": 1, "outer_planes_before_relaxing": "O₂, Nb₂B₂O₄ at 1.1 Å, O₂ at 2.2 Å", "hse06_gap_eV": 4.3, "r2scan_rvv10_gap_without_spin_orbit_coupling_eV": 3.18, "spin_orbit_coupling_included": true, "bare_ionisation_energy_eV": 8.84, "bare_electron_affinity_eV": 4.53}, "film": {"formula": "PtSe2", "space_group": "P-3m1", "lattice_lengths_A": [3.73, 3.73, 5.346], "face": "(0001)", "cells_in_the_ending": 1, "outer_planes_before_relaxing": "Se, Pt at 1.3 Å, Se at 2.6 Å", "note": "The lattice lengths are the unstrained crystal's, and the bare levels the strained film's.", "bare_work_function_eV": 4.95}, "fit": "6 cells of PtSe₂(0001) on 2 of NbBO₄(100), with [1-100] along [010], in 68.2 Å² and 198 atoms; the film is strained by −2.0% and −3.8% in the plane and +4.8% along its normal", "values": {"electron_barrier_eV": 0.52, "hole_barrier_eV": 3.78, "work_of_separation_J_per_m2": 0.35, "shortest_distance_across_A": 3.08, "interface_dipole_eV": -0.1}, "standard_errors": {}, "definitions": {"electron_barrier_eV": "The substrate's conduction edge less the Fermi level.", "hole_barrier_eV": "The Fermi level less the substrate's valence edge.", "work_of_separation_J_per_m2": "The energy to part the interface into two relaxed slabs, with the film still strained.", "shortest_distance_across_A": "The shortest distance between an atom of the substrate and one of the film.", "interface_dipole_eV": "How far joining raises the film's levels against the substrate's, from where a common vacuum level puts them."}, "search": ["the learned potential PET-MAD, with D3's dispersion, relaxed 32 placings, and has a work of separation of 0.32 J/m² for this one", "NbBO₄ ends, before relaxing and in one cell of its face, in O₂, Nb₂B₂O₄ at 1.1 Å, O₂ at 2.2 Å", "PtSe₂ ends, before relaxing and in one cell of its face, in Se, Pt at 1.3 Å, Se at 2.6 Å"], "other_endings": [], "bonding": "shortest distance across 3.08 Å (Se–O, the film's atom first); contacts within 1.17 times their covalent radii and 0.7 Å of both atoms' shortest: none", "structure": {"cell_A": [[0.0, 6.216, 0.0], [-10.964, 0.0, 0.0], [0.0, 0.0, 48.0]], "symbols": "O O Nb Nb B B O O O O O O O O Nb Nb B B O O O O O O O O Nb Nb B B O O O O O O O O Nb Nb B B O O O O O O O O Nb Nb B B O O O O O O O O Nb Nb B B O O O O O O O O Nb Nb B B O O O O O O O O Nb Nb B B O O O O O O O O Nb Nb B B O O O O O O O O Nb Nb B B O O O O O O O O Nb Nb B B O O O O O O O O Nb Nb B B O O O O O O Se Pt Se Se Pt Se Se Pt Se Se Pt Se Se Pt Se Se Pt Se Se Pt Se Se Pt Se Se Pt Se Se Pt Se Se Pt Se Se Pt Se Se Pt Se Se Pt Se Se Pt Se Se Pt Se Se Pt Se Se Pt Se", "substrate_atoms": 144, "positions_from_the_learned_potential_A": [[-1.08, 3.11, 6.99], [-0.29, 0.0, 6.99], [-4.2, 6.21, 8.11], [-2.65, 3.11, 8.11], [-5.5, 3.1, 7.96], [-1.35, 6.21, 7.96], [-4.49, 2.02, 7.94], [-2.36, 1.08, 7.94], [-4.49, 4.19, 7.94], [-2.36, 5.13, 7.94], [-0.47, 6.21, 9.22], [-0.9, 3.11, 9.22], [-3.71, 6.21, 10.07], [-3.14, 3.11, 10.07], [-1.36, 3.11, 11.19], [-5.49, 0.0, 11.19], [-2.75, 6.22, 11.2], [-4.11, 3.11, 11.2], [-1.79, 5.1, 11.2], [-5.06, 4.22, 11.2], [-1.79, 1.11, 11.2], [-5.06, 2.0, 11.2], [-3.15, 3.11, 12.3], [-3.7, 0.0, 12.3], [-0.96, 3.11, 13.19], [-0.41, 0.0, 13.19], [-4.11, 0.0, 14.3], [-2.74, 3.11, 14.3], [-5.48, 3.11, 14.3], [-1.37, 0.0, 14.3], [-4.52, 2.0, 14.3], [-2.33, 1.11, 14.3], [-4.52, 4.22, 14.3], [-2.33, 5.11, 14.3], [-0.41, 0.0, 15.41], [-0.96, 3.11, 15.41], [-3.7, 0.0, 16.3], [-3.15, 3.11, 16.3], [-1.37, 3.11, 17.41], [-5.48, 0.0, 17.41], [-2.74, 0.0, 17.41], [-4.11, 3.11, 17.41], [-1.78, 5.11, 17.41], [-5.07, 4.22, 17.41], [-1.78, 1.11, 17.41], [-5.07, 2.0, 17.41], [-3.15, 3.11, 18.52], [-3.7, 0.0, 18.52], [-0.96, 3.11, 19.41], [-0.41, 0.0, 19.41], [-4.1, 6.22, 20.5], [-2.75, 3.11, 20.5], [-5.49, 3.11, 20.51], [-1.37, 6.21, 20.51], [-4.54, 1.99, 20.51], [-2.32, 1.11, 20.51], [-4.54, 4.22, 20.51], [-2.32, 5.1, 20.51], [-0.4, 6.21, 21.64], [-0.97, 3.11, 21.63], [-3.65, 6.21, 22.49], [-3.21, 3.11, 22.49], [-1.44, 3.1, 23.58], [-5.41, 6.21, 23.58], [-2.77, 6.2, 23.72], [-4.08, 3.1, 23.72], [-1.76, 5.12, 23.76], [-5.1, 4.19, 23.75], [-1.76, 1.08, 23.75], [-5.1, 2.01, 23.76], [-3.04, 3.09, 24.71], [-3.82, 6.19, 24.71], [-6.57, 3.11, 6.99], [-5.77, 0.0, 6.99], [-9.68, 6.21, 8.11], [-8.14, 3.11, 8.11], [-0.02, 3.1, 7.96], [-6.83, 6.21, 7.96], [-9.97, 2.02, 7.94], [-7.84, 1.08, 7.94], [-9.98, 4.19, 7.94], [-7.84, 5.13, 7.94], [-5.95, 6.21, 9.22], [-6.39, 3.11, 9.22], [-9.2, 6.21, 10.07], [-8.62, 3.11, 10.07], [-6.84, 3.11, 11.19], [-0.01, 0.0, 11.19], [-8.23, 6.22, 11.2], [-9.59, 3.11, 11.2], [-7.28, 5.1, 11.2], [-10.54, 4.22, 11.2], [-7.28, 1.11, 11.2], [-10.54, 2.0, 11.2], [-8.64, 3.11, 12.3], [-9.18, 0.0, 12.3], [-6.44, 3.11, 13.19], [-5.89, 0.0, 13.19], [-9.59, 0.0, 14.3], [-8.22, 3.11, 14.3], [0.0, 3.11, 14.3], [-6.85, 0.0, 14.3], [-10.01, 2.0, 14.3], [-7.81, 1.11, 14.3], [-10.01, 4.22, 14.3], [-7.81, 5.11, 14.3], [-5.89, 0.0, 15.41], [-6.44, 3.11, 15.41], [-9.18, 0.0, 16.3], [-8.64, 3.11, 16.3], [-6.85, 3.11, 17.41], [0.0, 0.0, 17.41], [-8.22, 0.0, 17.41], [-9.59, 3.11, 17.41], [-7.26, 5.11, 17.41], [-10.55, 4.22, 17.41], [-7.26, 1.11, 17.41], [-10.55, 2.0, 17.41], [-8.64, 3.11, 18.52], [-9.18, 0.0, 18.52], [-6.44, 3.11, 19.41], [-5.89, 0.0, 19.41], [-9.58, 6.21, 20.5], [-8.24, 3.11, 20.5], [-0.0, 3.11, 20.5], [-6.85, 6.21, 20.51], [-10.02, 1.99, 20.51], [-7.8, 1.11, 20.51], [-10.02, 4.22, 20.51], [-7.8, 5.1, 20.51], [-5.88, 0.0, 21.64], [-6.46, 3.1, 21.63], [-9.13, 6.22, 22.49], [-8.69, 3.11, 22.49], [-6.93, 3.11, 23.58], [-10.89, 0.0, 23.58], [-8.26, 0.0, 23.73], [-9.57, 3.11, 23.73], [-7.24, 5.13, 23.75], [-10.58, 4.2, 23.76], [-7.24, 1.09, 23.76], [-10.58, 2.02, 23.75], [-8.52, 3.12, 24.72], [-9.3, 0.01, 24.72], [-2.52, 0.36, 41.01], [-0.69, 5.55, 39.63], [-0.7, 1.42, 38.28], [-2.53, 0.43, 35.48], [-0.7, 5.62, 34.11], [-0.7, 1.49, 32.74], [-2.54, 0.51, 29.94], [-0.69, 5.7, 28.6], [-0.69, 1.57, 27.22], [-6.18, 0.36, 41.01], [-4.35, 5.55, 39.63], [-4.35, 1.42, 38.28], [-6.18, 0.43, 35.48], [-4.36, 5.62, 34.11], [-4.35, 1.49, 32.74], [-6.18, 0.5, 29.94], [-4.35, 5.71, 28.58], [-4.36, 1.59, 27.23], [-4.35, 3.46, 41.01], [-2.52, 2.44, 39.63], [-2.52, 4.53, 38.28], [-4.36, 3.54, 35.48], [-2.53, 2.51, 34.11], [-2.53, 4.6, 32.74], [-4.34, 3.62, 29.94], [-2.52, 2.6, 28.58], [-2.51, 4.7, 27.22], [-9.83, 0.36, 41.01], [-8.0, 5.55, 39.63], [-8.0, 1.42, 38.28], [-9.84, 0.43, 35.48], [-8.01, 5.62, 34.11], [-8.01, 1.49, 32.74], [-9.82, 0.48, 29.96], [-8.01, 5.67, 28.6], [-7.99, 1.53, 27.25], [-8.0, 3.46, 41.01], [-6.18, 2.44, 39.63], [-6.18, 4.53, 38.28], [-8.01, 3.54, 35.48], [-6.18, 2.51, 34.11], [-6.18, 4.6, 32.74], [-8.02, 3.59, 29.97], [-6.18, 2.59, 28.6], [-6.18, 4.67, 27.22], [-0.69, 3.46, 41.01], [-9.83, 2.44, 39.63], [-9.83, 4.53, 38.28], [-0.7, 3.54, 35.48], [-9.84, 2.51, 34.11], [-9.84, 4.6, 32.74], [-0.7, 3.61, 29.94], [-9.83, 2.57, 28.6], [-9.84, 4.64, 27.25]], "relaxed_positions_A": [[-1.08, 3.11, 6.99], [-0.29, 0.0, 6.99], [-4.2, 6.21, 8.11], [-2.65, 3.11, 8.11], [-5.5, 3.1, 7.96], [-1.35, 6.21, 7.96], [-4.49, 2.02, 7.94], [-2.36, 1.08, 7.94], [-4.49, 4.19, 7.94], [-2.36, 5.13, 7.94], [-0.47, 6.21, 9.22], [-0.9, 3.11, 9.22], [-3.71, 6.21, 10.07], [-3.14, 3.11, 10.07], [-1.36, 3.11, 11.19], [-5.49, 0.0, 11.19], [-2.75, 6.22, 11.2], [-4.11, 3.11, 11.2], [-1.79, 5.1, 11.2], [-5.06, 4.22, 11.2], [-1.79, 1.11, 11.2], [-5.06, 2.0, 11.2], [-3.15, 3.11, 12.3], [-3.7, 0.0, 12.3], [-0.96, 3.11, 13.19], [-0.41, 0.0, 13.19], [-4.11, 0.0, 14.3], [-2.74, 3.11, 14.3], [-5.48, 3.11, 14.3], [-1.37, 0.0, 14.3], [-4.52, 2.0, 14.3], [-2.33, 1.11, 14.3], [-4.52, 4.22, 14.3], [-2.33, 5.11, 14.3], [-0.41, 0.0, 15.41], [-0.96, 3.11, 15.41], [-3.7, 0.0, 16.3], [-3.15, 3.11, 16.3], [-1.37, 3.11, 17.41], [-5.48, 0.0, 17.41], [-2.74, 0.0, 17.41], [-4.11, 3.11, 17.41], [-1.78, 5.11, 17.41], [-5.07, 4.22, 17.41], [-1.78, 1.11, 17.41], [-5.07, 2.0, 17.41], [-3.15, 3.11, 18.52], [-3.7, 0.0, 18.52], [-0.96, 3.11, 19.41], [-0.41, 0.0, 19.41], [-4.1, 6.22, 20.51], [-2.75, 3.11, 20.51], [-5.49, 3.11, 20.51], [-1.37, 6.22, 20.51], [-4.53, 2.0, 20.51], [-2.32, 1.11, 20.51], [-4.54, 4.22, 20.51], [-2.32, 5.1, 20.51], [-0.39, 6.21, 21.63], [-0.98, 3.11, 21.63], [-3.64, 6.21, 22.49], [-3.21, 3.1, 22.49], [-1.44, 3.1, 23.6], [-5.41, 6.21, 23.6], [-2.76, 6.21, 23.72], [-4.09, 3.1, 23.72], [-1.74, 5.13, 23.76], [-5.11, 4.19, 23.75], [-1.75, 1.08, 23.75], [-5.11, 2.02, 23.76], [-3.03, 3.09, 24.69], [-3.82, 6.2, 24.69], [-6.57, 3.11, 6.99], [-5.77, 0.0, 6.99], [-9.68, 6.21, 8.11], [-8.14, 3.11, 8.11], [-0.02, 3.1, 7.96], [-6.83, 6.21, 7.96], [-9.97, 2.02, 7.94], [-7.84, 1.08, 7.94], [-9.98, 4.19, 7.94], [-7.84, 5.13, 7.94], [-5.95, 6.21, 9.22], [-6.39, 3.11, 9.22], [-9.2, 6.21, 10.07], [-8.62, 3.11, 10.07], [-6.84, 3.11, 11.19], [-0.01, 0.0, 11.19], [-8.23, 6.22, 11.2], [-9.59, 3.11, 11.2], [-7.28, 5.1, 11.2], [-10.54, 4.22, 11.2], [-7.28, 1.11, 11.2], [-10.54, 2.0, 11.2], [-8.64, 3.11, 12.3], [-9.18, 0.0, 12.3], [-6.44, 3.11, 13.19], [-5.89, 0.0, 13.19], [-9.59, 0.0, 14.3], [-8.22, 3.11, 14.3], [0.0, 3.11, 14.3], [-6.85, 0.0, 14.3], [-10.01, 2.0, 14.3], [-7.81, 1.11, 14.3], [-10.01, 4.22, 14.3], [-7.81, 5.11, 14.3], [-5.89, 0.0, 15.41], [-6.44, 3.11, 15.41], [-9.18, 0.0, 16.3], [-8.64, 3.11, 16.3], [-6.85, 3.11, 17.41], [0.0, 0.0, 17.41], [-8.22, 0.0, 17.41], [-9.59, 3.11, 17.41], [-7.26, 5.11, 17.41], [-10.55, 4.22, 17.41], [-7.26, 1.11, 17.41], [-10.55, 2.0, 17.41], [-8.64, 3.11, 18.52], [-9.18, 0.0, 18.52], [-6.44, 3.11, 19.41], [-5.89, 0.0, 19.41], [-9.58, 6.22, 20.51], [-8.24, 3.11, 20.51], [-0.0, 3.11, 20.51], [-6.85, 6.22, 20.51], [-10.02, 2.0, 20.51], [-7.8, 1.11, 20.51], [-10.02, 4.22, 20.51], [-7.8, 5.1, 20.51], [-5.87, 0.0, 21.63], [-6.46, 3.11, 21.63], [-9.13, 6.22, 22.49], [-8.69, 3.11, 22.49], [-6.93, 3.11, 23.59], [-10.89, 0.0, 23.59], [-8.24, 0.01, 23.72], [-9.58, 3.11, 23.72], [-7.23, 5.14, 23.75], [-10.59, 4.2, 23.76], [-7.23, 1.09, 23.76], [-10.59, 2.03, 23.75], [-8.51, 3.12, 24.7], [-9.3, 0.02, 24.7], [-2.52, 0.36, 41.19], [-0.69, 5.55, 39.81], [-0.69, 1.42, 38.46], [-2.52, 0.43, 35.66], [-0.7, 5.63, 34.29], [-0.7, 1.49, 32.92], [-2.54, 0.51, 29.98], [-0.7, 5.69, 28.65], [-0.69, 1.56, 27.24], [-6.17, 0.36, 41.19], [-4.35, 5.55, 39.81], [-4.35, 1.42, 38.46], [-6.18, 0.43, 35.66], [-4.35, 5.63, 34.29], [-4.35, 1.49, 32.92], [-6.18, 0.5, 29.98], [-4.35, 5.7, 28.61], [-4.37, 1.58, 27.27], [-4.34, 3.47, 41.19], [-2.52, 2.44, 39.81], [-2.52, 4.53, 38.46], [-4.35, 3.54, 35.66], [-2.52, 2.52, 34.29], [-2.52, 4.6, 32.92], [-4.33, 3.62, 29.98], [-2.52, 2.6, 28.61], [-2.5, 4.69, 27.27], [-9.83, 0.36, 41.19], [-8.0, 5.55, 39.81], [-8.0, 1.42, 38.46], [-9.83, 0.43, 35.66], [-8.01, 5.63, 34.29], [-8.01, 1.49, 32.92], [-9.82, 0.49, 30.0], [-8.01, 5.68, 28.63], [-7.99, 1.54, 27.28], [-8.0, 3.47, 41.19], [-6.17, 2.44, 39.81], [-6.17, 4.53, 38.46], [-8.01, 3.54, 35.66], [-6.18, 2.52, 34.29], [-6.18, 4.6, 32.92], [-8.02, 3.6, 30.0], [-6.18, 2.58, 28.65], [-6.18, 4.67, 27.24], [-0.69, 3.47, 41.19], [-9.83, 2.44, 39.81], [-9.83, 4.53, 38.46], [-0.7, 3.54, 35.66], [-9.83, 2.52, 34.29], [-9.83, 4.6, 32.92], [-0.7, 3.6, 29.98], [-9.83, 2.57, 28.63], [-9.85, 4.65, 27.28]], "largest_force_eV_per_A": 0.031}, "notes_on_the_results": {"warnings": ["The calculated cell of PtSe₂ differs in shape from its measured one by over 5%, so the fit and the strains may not be the real crystal's."]}, "run_times": ["structure search with the learned potential PET-MAD and D3 (198 atoms): 761 s on 16 vCPUs (AMD EPYC).", "r²SCAN+rVV10 potentials and edges of a bulk crystal in our DFT code (12 atoms): 6 s on 16 vCPUs (AMD EPYC).", "HSE06 band edges of a bulk crystal in our DFT code (12 atoms): 11 s on 16 vCPUs (AMD EPYC).", "r²SCAN+rVV10 relaxation of a slab in our DFT code, 3 runs (54 to 198 atoms): 100 to 524 s each on 16 vCPUs (AMD EPYC, Intel Xeon).", "r²SCAN+rVV10 single point of a slab in our DFT code (198 atoms): 338 s on 60 vCPUs (AMD EPYC).", "r²SCAN+rVV10 single point of a slab in our DFT code, 2 runs (54 to 144 atoms): 119 to 203 s each on 16 vCPUs (AMD EPYC)."]}